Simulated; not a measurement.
{"formula": "Rb3Cd2SbO6", "space_group": "C2/m", "property": "band gap", "method": {"name": "HSE06, without phonons or spin–orbit coupling, but for the values that name the coupling", "program": "dft", "known_error": "In our tests on 31 oxides and halides of Zn, Cd, Ga, In, Ge, Sn or Sb, HSE06's gap was nearly always narrower than the measured one, by 0.55 eV on average."}, "notes": ["HSE06's band edges were sought on its k-mesh, at points where the ground state's bands lie at or near their edges, and where its own levels pointed to a narrower gap. So a place that symmetry doesn't fix is usually taken from those bands, and is only rough.", "The change that spin–orbit coupling makes to the gap is from HSE06 made self-consistent with it.", "Coordinates of k are in the reciprocal axes of the conventional cell."], "structure": {"cell": {"a": 5.852, "b": 10.155, "c": 6.639, "beta": 106.82}, "sites": [["Rb", "2a", 0, 0, 0], ["Rb", "4g", 0, 0.3251, 0], ["Cd", "4h", 0, 0.166, 0.5], ["Sb", "2d", 0, 0.5, 0.5], ["O", "4i", 0.2711, 0, 0.6804], ["O", "8j", 0.2047, 0.355, 0.6744]], "relaxed_in": "r²SCAN", "starting_structure": "a calculated one from the Alexandria database"}, "values": {"band_gap_eV": 3.24, "gap_type": "indirect", "valence_top_at": "near k = (0.62, 0, −0.03)", "conduction_bottom_at": "Γ", "least_direct_gap_eV": 3.42, "least_direct_gap_at": "Γ", "band_gap_with_spin_orbit_eV": 3.24, "least_direct_gap_with_spin_orbit_eV": 3.42}, "ground_state": {"method": "r²SCAN", "program": "dft", "energy_above_hull_meV_per_atom": 6, "band_gap_eV": 2.31, "band_gap_with_spin_orbit_eV": 2.31, "magnetic_order": "none"}, "run_times": {"this_property": ["HSE06 single point with band energies, 2 runs (12 atoms): 10 s (3×3×3 k-mesh, bands at 1 k-point) and 40 s (48 k-points, bands at 5 k-points) on 16 vCPUs (Intel Xeon).", "HSE06+SOC single point with band energies (12 atoms, 3×3×3 k-mesh, bands at 1 k-point): 43 s on 16 vCPUs (Intel Xeon).", "Together these used 25 vCPU-minutes."]}}